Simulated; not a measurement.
{"formula": "In2O3", "space_group": "R-3c", "property": "surface energy and band edges", "of": {"face": "(1 0 -1 1)", "termination": "O, with In at 0.44 Å beneath it as cut"}, "method": {"name": "r²SCAN on a slab, with HSE06 for the band edges that are marked so", "program": "dft", "known_error": "In our tests on ten faces, ionisation energies were on average 0.4 eV off in HSE06 and 0.8 in r²SCAN, and up to 1.1 and 1.7 too low (MgO), and seven faces' affinities 0.3 and 0.4 eV off on average, and up to 0.9 and 1.2; the surface energy is untested."}, "notes": ["The band edges are the crystal's own, and leave out the face's states in the gap.", "The cut breaks 21.3 In–O (2.13 to 2.26 Å) bonds per nm², for the two new faces together.", "The slab is bare and stoichiometric. A learned potential (PET-OMat) chose its cut and starting positions, from which r²SCAN relaxed it, with its middle held. A reconstruction may have been missed.", "The remaining notes are on the crystal's structure and ground state.", "The measured crystal that matches it was made under high pressure, and may be only metastable at normal pressure.", "A real form can lie above another if it is made at high pressure or temperature. DFT can also misrank two forms, as r²SCAN puts rutile above anatase, and hcp Co above bcc.", "The gap of an oxide of Zn, Cd, In or tetravalent Sn in r²SCAN is often half the real one."], "caution": "The crystal's structure or ground state is in some doubt; see the notes after the results.", "values": {"surface_energy_J_per_m2": 1.71, "ionisation_energy_eV": 7.24, "electron_affinity_eV": 5.44, "ionisation_energy_hse06_eV": 7.96, "electron_affinity_hse06_eV": 5.21, "gap_at_face_eV": 1.18, "filled_surface_states_above_valence_top_eV": 0.62, "tensile_surface_stress_averaged_over_directions_N_per_m": 0.6, "outer_atoms_move_out_from_slab_middle_A": {"O": -0.01}}, "measured": ["Measured on In2O3 (Ia-3): electron affinity 4.5 eV.", "Measured on In2O3 (Ia-3): ionisation energy 8.15 eV."], "structure": {"cell": {"a": 5.508, "c": 14.559}, "sites": [["In", "12c", 0, 0, 0.1429], ["O", "18e", 0.2966, 0, 0.25]], "relaxed_in": "r²SCAN", "starting_structure": "a measured one from the Crystallography Open Database", "slab": {"atoms": 50, "thickness_A": 22.7, "surface_cell": {"a": 5.51, "b": 5.8, "gamma": 118.3}}}, "ground_state": {"method": "r²SCAN", "program": "dft", "energy_above_hull_meV_per_atom": 21, "magnetic_order": "none"}, "notes_on_the_results": {"notes": ["The remaining notes are on the crystal's structure and ground state.", "The crystal lies 21 meV per atom above another structure of this formula, a measured one (COD 2310009) in space group Ia-3."]}, "run_times": {"this_property": ["The learned potential PET-OMat, first guess at the structure, which DFT may not use (10 atoms): 8 s on 4 vCPUs (Intel Xeon).", "The learned potential PET-OMat, screening and relaxations of candidate slabs, 3 runs (at most 128 atoms): from 41 s (1 face) to 5.7 min (13 faces) on 16 vCPUs (AMD EPYC), summing to 7.6 min.", "r²SCAN relaxation in a fixed cell, 6 runs (9 k-points, cell with vacuum): from 17 s (30 atoms, 3 steps) to 74 s (50 atoms, 5 steps) on 16 vCPUs (AMD EPYC), summing to 4.0 min.", "r²SCAN single point, 8 runs: from 6 s (10 atoms, 80 k-points) to 43 s (30 atoms, 16 k-points, cell with vacuum) on 4 vCPUs (AMD EPYC), summing to 2.2 min.", "r²SCAN single point, 4 runs (16 k-points, cell with vacuum): from 12 s (30 atoms) to 29 s (50 atoms) on 16 vCPUs (AMD EPYC), summing to 87 s.", "r²SCAN single point with band energies, 3 runs (50 atoms, 16 k-points, cell with vacuum): from 21 s (bands at 14 k-points) to 70 s (bands at 38 k-points) on 16 vCPUs (AMD EPYC), summing to 2.4 min.", "r²SCAN single point with band energies (10 atoms, 4×4×4 k-mesh, bands at 1 k-point): 4 s on 4 vCPUs (AMD EPYC).", "HSE06 single point with band energies, 2 runs (10 atoms, 4×4×4 k-mesh, bands at 1 k-point): 13 to 46 s each on 16 vCPUs.", "HSE06 single point, 3 runs (30 atoms, 9 k-points, cell with vacuum): 63 s to 4.7 min each on 16 vCPUs (AMD EPYC), summing to 7.2 min.", "Together these used 6.5 vCPU-hours.", "These runs were for 3 cuts of its faces together."]}}